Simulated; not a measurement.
{"formula": "V4Cr2Ga3C3", "space_group": "C2/c", "property": "Bader charges", "method": {"name": "r²SCAN, with Bader's analysis of the density", "program": "our DFT code", "known_error": "In our tests on over 100 crystals, our DFT code's and VASP's mean charges of an element differed by 0.01 e in the median, and by about 0.3 e at most, in perchlorates, where our DFT code's match a calculation with all the electrons."}, "notes": ["A Bader charge is not an oxidation state: in a salt it's usually smaller, and in an alloy it also counts how the atoms share the space.", "Our own script averages the atoms' charges, and gives any maximum of the density on a bond between two like atoms of a non-metal or metalloid to those atoms.", "Electrons between the atoms, as in an electride, count as an atom's unless the density has a maximum there.", "The remaining notes are on the crystal's structure and ground state.", "r²SCAN puts the magnetic metals Cr, Fe and Co too low in energy beside many of their compounds, so one that has been made can seem unstable, most of all where that element is among its competing phases.", "r²SCAN can give a metal moments that are too large, or that the real one lacks, and can choose the wrong order."], "structure": {"cell": {"a": 8.785, "b": 5.074, "c": 12.959, "beta": 103.06}, "sites": [["V", "8f", 0.1115, 0.086, 0.0854], ["V", "8f", 0.223, 0.0822, 0.4148], ["Cr", "8f", 0.0533, 0.4176, 0.9137], ["Ga", "4e", 0, 0.9084, 0.25], ["Ga", "8f", 0.1623, 0.4207, 0.2506], ["C", "4c", 0.25, 0.25, 0], ["C", "8f", 0.084, 0.2476, 0.5]], "relaxed_in": "r²SCAN", "starting_structure": "a calculated one from the Open Quantum Materials Database"}, "values": {"mean_charges_e": {"V": 1.25, "Cr": 0.92, "Ga": -0.56, "C": -1.72}, "mean_basin_volumes_Å3": {"V": 9.3, "Cr": 9.9, "Ga": 17.5, "C": 10.3}}, "ground_state": {"method": "r²SCAN", "program": "our DFT code", "energy_above_hull_meV_per_atom": 25, "magnetic_order": "antiferromagnetic"}, "run_times": {"this_property": ["Our DFT code, r²SCAN single point with Bader charges (24 atoms, 300 k-points, spin-polarised): 6.5 min on 16 vCPUs (Intel Xeon)."]}}